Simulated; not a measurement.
{"reaction": "SnEt2 → SnHEt + C2H4", "what": "β-Hydride elimination from Et in diethyltin, in the gas", "ligands": {"Et": "ethyl"}, "about": "Each species is calculated as one uncharged molecule in vacuum, in its lowest form found, whatever its form in a real solid, liquid or vapour. Molecules are chosen to fill series, and some have never been made.", "series": ["β-Hydride elimination from Et in MEt2, in the gas", "β-Hydride elimination from X in SnX2, in the gas"], "method": {"program": "The DFT code, in Gaussian basis sets, with all electrons and scalar relativity (X2C).", "structures": "Shapes, conformers and spins were searched with the learned potential OrbMol-v2. The lowest few of each spin were then relaxed in PBE0-D3(BJ), which also gave the harmonic vibrations. That used x2c-TZVPPall on C and H, and the energies' basis on other atoms.", "energies": "Single points on those structures, each with a search for lower electronic states, in x2c-TZVPPall (quadruple zeta from K on) with added diffuse functions, and with no counterpoise correction. Open shells are unrestricted, and so is a singlet where that lowers it. Each species has the spin that is lowest in ωB97M-V, which is the main method. ωB97M(2) is a double hybrid.", "CCSD(T)": "On restricted Hartree–Fock orbitals, in x2c-TZVPPall, plus MP2's change on going to x2c-QZVPPall with added diffuse functions. Hf to Hg instead have cc-pwCVTZ-PP and cc-pwCVQZ-PP, with core potentials. The valence is correlated, with any shells just under it, and the rest is frozen. It isn't extrapolated to a complete basis.", "thermal_terms": "An ideal gas at 1 bar, of rigid rotors with PBE0-D3(BJ)'s unscaled harmonic vibrations. The entropy of modes under about 100 cm⁻¹ is damped by Grimme's formula. Only one conformer counts, so entropies and free energies of floppy molecules are rough. All the methods share these terms, and the spin–orbit shift.", "charges_and_bond_orders": "Intrinsic charges and spin populations come from the DFT code's own form of intrinsic atomic orbitals, and bond orders are Wiberg–Mayer indices in similar orbitals.", "spin_orbit_coupling": "Its shift is that of self-consistent two-component PBE0, in a triple-zeta basis with spin–orbit core potentials on heavy atoms. A light degenerate radical has its first-order lowering instead, and a free F, Cl or Br atom has its hydride's shift plus that lowering (an atom's from the DFT code's built-in PBE atom)."}, "check_against_measurements": "This kind of step is unchecked, as the check had no such case. On 16 measured enthalpies of reductive elimination (of H2, CH4, SiH4 or a halogen, mostly from groups 13 and 14), ωB97M-V is off by a mean of 11 kJ/mol (3.7%), and passes the marks that were set beforehand.", "check_of_the_search": "Of 139 random reactions that were searched again, with 2.5 times the effort and other random starts, 0 of 263 species and 2 of 32 saddles came out over 4 kJ/mol lower. The largest fall in a barrier was 41 kJ/mol (13%). The reaction enthalpies moved by a mean of 0.1 kJ/mol (0.04%). That leaves out 1 whose repeat hadn't ended.", "products_less_reactants": {"enthalpy_at_298_K_kJ_per_mol": {"ωB97M-V": 107.2, "PBE0-D3(BJ)": 121.7, "r²SCAN-D4": 114.2, "ωB97M(2)": 110.8, "CCSD(T)": 106.8}, "agreement": "The 5 values agree on its sign. They span 15 kJ/mol, or 14% of ωB97M-V's.", "its_parts_kJ_per_mol": {"ωB97M-V electronic energy": 124.6, "spin–orbit shift": 0.0, "PBE0-D3(BJ) zero-point energy": -19.1, "heating to 298 K": 1.6}, "PBE0-D3(BJ)_entropy_at_298_K_J_per_mol_K": 152, "ωB97M-V_Gibbs_energy_at_1_bar_kJ_per_mol": {"298 K": 62, "500 K": 29, "700 K": -4}, "D3(BJ)_dispersion's_part_of_PBE0's_value_kJ_per_mol": 8.8}, "barrier": {"path": "One step, in the reactant's spin, in which a hydrogen moves from the ligand's β carbon to the centre, through a four-membered ring. No other mechanism was searched, and one may be faster.", "search": "It's the lowest found in 24 tries with the learned potential OrbMol-v2, refined in PBE0-D3(BJ). Only the potential's own saddle, which lies close by, was followed downhill to both sides.", "check_against_measurements": "This reaction counts as unchecked, as the check had too few cases like it. A check on 9 measured activation energies (of β-hydride elimination from alkyls of B, Al and Ga, and of the decay of SiH4, Si2H6 and GeH4) missed its marks, as only 5 gave a saddle in PBE0. With ωB97M-V added for such saddles, 9 of the same cases give one, and ωB97M-V is off by a mean of 10 kJ/mol (6.3%), and most on Si2H6, whose saddle lies under its products. Its changes between like molecules are 83% off, and too few are clear for a verdict.", "notes": ["In enthalpy the saddle lies below the separate products, so parting those takes more than this barrier."], "from_the_separate_reactants_to_the_saddle_without_tunnelling": {"enthalpy_at_298_K_kJ_per_mol": {"ωB97M-V": 86.1, "PBE0-D3(BJ)": 80.9, "r²SCAN-D4": 66.4, "ωB97M(2)": 85.4, "CCSD(T)": 83.9}, "agreement": "The 5 values agree on its sign. They span 20 kJ/mol, or 23% of ωB97M-V's.", "its_parts_kJ_per_mol": {"ωB97M-V electronic energy": 98.3, "spin–orbit shift": 1.2, "PBE0-D3(BJ) zero-point energy": -11.0, "heating to 298 K": -2.4}, "PBE0-D3(BJ)_entropy_at_298_K_J_per_mol_K": -9, "ωB97M-V_Gibbs_energy_at_1_bar_kJ_per_mol": {"298 K": 89, "500 K": 89, "700 K": 89}, "D3(BJ)_dispersion's_part_of_PBE0's_value_kJ_per_mol": -0.9}, "saddle_in_PBE0-D3(BJ)": {"imaginary_wavenumber_cm⁻¹": 721, "breaking": [{"bond": "C–H", "length_Å": 1.785, "order": 0.23}, {"bond": "Sn–C", "length_Å": 2.384, "order": 0.54}], "forming": [{"bond": "Sn–H", "length_Å": 1.834, "order": 0.67}], "moving_hydrogen's_intrinsic_charge_e": -0.1, "centre's_intrinsic_charge_e": 0.44, "atoms_Å": "Sn 0.000 0.000 0.000; C -0.623 2.132 2.205; C 0.489 1.780 1.227; H -1.556 2.377 1.688; H -0.371 2.993 2.832; H -0.847 1.302 2.881; H 0.709 2.622 0.566; H 1.416 1.557 1.764; C -0.004 1.464 -2.111; C -1.268 1.302 -1.543; H 1.202 0.409 -1.324; H 0.593 2.337 -1.885; H 0.258 0.938 -3.019; H -1.989 0.648 -2.012; H -1.662 2.075 -0.895"}}, "rates": {"method": "Transition-state theory for this one path, with no tunnelling or recrossing. It's capped where the step or its reverse would outrun the collisions of hard spheres 5 Å across. It's the forward rate alone, in the high-pressure limit, so a small molecule at a reactor's pressure can be far slower, and a surface far faster. The rates aren't checked against measurements, and an error of 10 kJ/mol changes one 8-fold at 300 °C. The methods share their entropies, whose error can be tenfold too, and isn't in the spread.", "200 °C": {"log10_of_the_rate_per_s": {"ωB97M-V": 3.2, "PBE0-D3(BJ)": 3.7, "r²SCAN-D4": 5.3, "ωB97M(2)": 3.2, "CCSD(T)": 3.4}, "spread_across_methods_in_powers_of_ten": 2.2, "in_ωB97M-V": {"set_by": "the saddle", "ΔH_kJ_per_mol": 86, "log10_of_the_prefactor_of_exp(−ΔH/RT)_per_s": 12.6}}, "300 °C": {"log10_of_the_rate_per_s": {"ωB97M-V": 4.9, "PBE0-D3(BJ)": 5.4, "r²SCAN-D4": 6.7, "ωB97M(2)": 5.0, "CCSD(T)": 5.1}, "spread_across_methods_in_powers_of_ten": 1.8, "in_ωB97M-V": {"set_by": "the saddle", "ΔH_kJ_per_mol": 85, "log10_of_the_prefactor_of_exp(−ΔH/RT)_per_s": 12.7}}, "400 °C": {"log10_of_the_rate_per_s": {"ωB97M-V": 6.2, "PBE0-D3(BJ)": 6.6, "r²SCAN-D4": 7.7, "ωB97M(2)": 6.3, "CCSD(T)": 6.4}, "spread_across_methods_in_powers_of_ten": 1.5, "in_ωB97M-V": {"set_by": "the saddle", "ΔH_kJ_per_mol": 85, "log10_of_the_prefactor_of_exp(−ΔH/RT)_per_s": 12.8}}}, "species": [{"species": "SnEt2", "name": "diethyltin", "formula": "C4H10Sn", "spin": "singlet", "spins_tried": ["singlet", "triplet"], "starts_relaxed": {"by the learned potential": 38, "by DFT, until clearly higher": 5}, "in_PBE0-D3(BJ)": {"bonds_to_the_centre": [{"ligand": "Et", "count": 2, "distances_Å": {"Sn–C": 2.199}, "bond_order": 0.92, "relaxed_force_constant_N_per_m": 173, "ligand's_intrinsic_charge_e": -0.3}], "angles_degrees": {"C–Sn–C": [93]}, "centre's_charge_e": {"intrinsic": 0.6, "Bader": 0.86}, "dipole_moment_D": 0.56, "highest_filled_level_eV": -5.76, "orbital_gap_eV": 3.44, "zero_point_energy_kJ_per_mol": 334.3, "entropy_at_298_K_J_per_mol_K": 382, "strongest_harmonic_infrared_bands_[cm⁻¹,km/mol]": [[482, 43], [3017, 55], [3027, 114], [3087, 52], [3104, 81]], "atoms_Å": "Sn 0.000 0.000 0.000; C 0.082 1.369 2.866; C -0.656 1.427 1.539; H -0.001 0.383 3.330; H -0.299 2.098 3.588; H 1.149 1.568 2.741; H -1.730 1.245 1.673; H -0.587 2.424 1.087; C -1.441 0.079 -2.831; C -1.435 0.769 -1.477; H -0.466 0.140 -3.320; H -2.173 0.516 -3.518; H -1.681 -0.983 -2.741; H -2.422 0.721 -1.001; H -1.216 1.839 -1.578"}}, {"species": "SnHEt", "name": "ethylhydridotin", "formula": "C2H6Sn", "spin": "singlet", "spins_tried": ["singlet", "triplet"], "starts_relaxed": {"by the learned potential": 30, "by DFT, until clearly higher": 3}, "in_PBE0-D3(BJ)": {"bonds_to_the_centre": [{"ligand": "H", "count": 1, "distances_Å": {"Sn–H": 1.78}, "bond_order": 0.96, "relaxed_force_constant_N_per_m": 170, "ligand's_intrinsic_charge_e": -0.18}, {"ligand": "Et", "count": 1, "distances_Å": {"Sn–C": 2.194}, "bond_order": 0.93, "relaxed_force_constant_N_per_m": 175, "ligand's_intrinsic_charge_e": -0.28}], "angles_degrees": {"C–Sn–H": [92]}, "centre's_charge_e": {"intrinsic": 0.46, "Bader": 0.85}, "dipole_moment_D": 0.62, "highest_filled_level_eV": -6.09, "orbital_gap_eV": 3.47, "zero_point_energy_kJ_per_mol": 181.1, "entropy_at_298_K_J_per_mol_K": 315, "strongest_harmonic_infrared_bands_[cm⁻¹,km/mol]": [[596, 77], [1702, 463], [3027, 66], [3089, 24], [3104, 41]], "atoms_Å": "Sn 0.000 0.000 0.000; H 1.476 -0.710 0.697; C -0.031 3.120 -0.513; C 0.868 2.015 0.018; H 0.453 4.100 -0.478; H -0.320 2.941 -1.551; H -0.957 3.198 0.063; H 1.804 1.950 -0.548; H 1.174 2.207 1.053"}}, {"species": "C2H4", "name": "ethylene", "formula": "C2H4", "smiles": "C=C", "spin": "singlet"}], "run_times": ["search over shapes, conformers and spins, with the learned potential OrbMol-v2, 3 runs (6 to 15 atoms): 14 to 90 s each on 4 vCPUs (AMD EPYC).", "PBE0-D3(BJ) relaxations and vibrations, in the DFT code (15 atoms): 160 s on 8 vCPUs (AMD EPYC).", "single points in four functionals, with PBE0's charges and bond orders, in the DFT code, 2 runs (15 atoms): 86 to 140 s each on 8 vCPUs (AMD EPYC).", "PBE0-D3(BJ) relaxations and vibrations, in the DFT code, 2 runs (6 to 9 atoms): 10 to 100 s each on 4 vCPUs (AMD EPYC).", "single points in four functionals, with PBE0's charges and bond orders, in the DFT code, 2 runs (6 to 9 atoms): 17 to 96 s each on 4 vCPUs (AMD EPYC).", "PBE0 single points without and with spin–orbit coupling, in the DFT code, 4 runs (6 to 15 atoms): 3 to 15 s each on 4 vCPUs (AMD EPYC).", "CCSD(T) in a triple-zeta basis, and MP2 in a quadruple-zeta one, in the DFT code, 2 runs (15 atoms): 60 to 63 s each on 16 vCPUs (AMD EPYC).", "CCSD(T) in a triple-zeta basis, and MP2 in a quadruple-zeta one, in the DFT code (9 atoms): 22 s on 8 vCPUs (AMD EPYC).", "CCSD(T) in a triple-zeta basis, and MP2 in a quadruple-zeta one, in the DFT code (6 atoms): 5 s on 4 vCPUs (AMD EPYC).", "search for the saddle point, with the learned potential OrbMol-v2 (15 atoms): 204 s on 4 vCPUs (AMD EPYC).", "PBE0-D3(BJ) saddle search and vibrations, in the DFT code (15 atoms): 77 s on 8 vCPUs (AMD EPYC)."]}